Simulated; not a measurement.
{"formula": "KYCuBr5", "space_group": "C2/c", "property": "spin–orbit splittings at the band edges", "method": {"name": "r²SCAN with spin–orbit coupling", "program": "dft", "known_error": "In our tests on 11 semiconductors with no atom heavier than tellurium, r²SCAN's split-off energies were typically 5% under the measured ones (in Carrier and Wei, arXiv:cond-mat/0403409), while its gaps are usually too narrow, and its spin splittings have had only one test against measurement (Sakano et al., arXiv:1205.3005)."}, "notes": ["The bands, and so the gap, were made self-consistent with spin–orbit coupling, with no atom moved.", "The crystal has an inversion, which with time reversal keeps every level twofold, so no band's spins are split.", "The remaining notes are on the crystal's structure and ground state.", "r²SCAN binds monovalent Cu in halides too weakly against divalent Cu and the metal, by 0.3 to 0.5 eV for each Cu atom in our tests against measurement. So it makes the real CuCl, CuBr and CuI unstable, and halides with less Cu too stable.", "r²SCAN+rVV10 puts Cu's and Ag's filled d levels too high, so such a compound's gap is typically 1 to 2 eV too narrow, and can close."], "values": {"r²SCAN_gap_without_the_coupling_eV": 2.31, "r²SCAN_gap_with_the_coupling_eV": 2.29, "valence_top_at": "Γ", "conduction_bottom_at": "Γ", "valence_spin_splitting_meV": 0, "valence_spin_splitting_coefficient_α_eV_Å": 0, "conduction_spin_splitting_meV": 0, "conduction_spin_splitting_coefficient_α_eV_Å": 0}, "structure": {"cell": {"a": 8.933, "b": 12.011, "c": 10.123, "beta": 111.55}, "sites": [["K", "4e", 0, 0.3686, 0.25], ["Y", "4a", 0, 0, 0], ["Cu", "4e", 0, 0.6855, 0.25], ["Br", "4e", 0, 0.0962, 0.25], ["Br", "8f", 0.1287, 0.2027, 0.6226], ["Br", "8f", 0.1871, 0.423, 0.9484]], "relaxed_in": "r²SCAN+rVV10", "starting_structure": "a calculated one from the Alexandria database"}, "ground_state": {"method": "r²SCAN+rVV10", "program": "dft", "energy_above_hull_meV_per_atom": 52, "magnetic_order": "none"}, "notes_on_the_results": {"notes": ["Without the coupling, neither edge is a threefold level that lies clear of the other bands, so no split-off energy is given."]}, "run_times": {"this_property": ["r²SCAN single point (16 atoms, 3×3×3 k-mesh): 21 s on 4 vCPUs (Intel Xeon).", "r²SCAN single point (16 atoms, 84 k-points): 13 s on 16 vCPUs (Intel Xeon).", "r²SCAN single point with band energies, 2 runs (16 atoms, 3×3×3 k-mesh): 12 s (bands at 31 k-points) and 19 s (bands at 55 k-points) on 16 vCPUs (Intel Xeon).", "r²SCAN+SOC single point with band energies (16 atoms, 3×3×3 k-mesh, with a search for the band edges over many further k-points): 33 s on 16 vCPUs (Intel Xeon).", "Together these used 22 vCPU-minutes."]}}